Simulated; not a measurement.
{"formula": "Sr2CoNbO6", "space_group": "Fm-3m", "property": "band gap", "method": {"name": "HSE06, without phonons or spin–orbit coupling, but for the values that name the coupling", "program": "dft", "known_error": "In our tests on eight compounds of Cr, Fe, Co or Ni without moments, HSE06's gap was always wider than the measured one, by 0.5 to 2.3 eV, about as much as it lay above plain r²SCAN's."}, "notes": ["If this gap lies between the filled and the empty d levels of Co, HSE06 may overstate it, since in pyrite it sets such levels over 1 eV farther apart than GW does (Zhang and Jiang, 2021, Front. Chem. 9, 747972)."], "values": {"band_gap_eV": 3.79, "gap_type": "direct", "valence_top_at": "X", "conduction_bottom_at": "X", "least_direct_gap_eV": 3.79, "band_gap_with_spin_orbit_eV": 3.76}, "structure": {"cell": {"a": 7.771}, "sites": [["Sr", "8c", 0.25, 0.25, 0.25], ["Co", "4a", 0, 0, 0], ["Nb", "4b", 0.5, 0.5, 0.5], ["O", "24e", 0.2462, 0, 0]], "relaxed_in": "r²SCAN+U (U = 2.3 eV on Co)", "starting_structure": "a calculated one from the Alexandria database"}, "ground_state": {"method": "r²SCAN+U", "program": "dft", "energy_above_hull_meV_per_atom": 0, "band_gap_eV": 2.46, "magnetic_order": "none"}, "notes_on_the_results": {"notes": ["The conduction bands are as low at Γ, to within 0.01 eV.", "The gap with spin–orbit coupling is HSE06's, less the 0.03 eV that the coupling takes from the gap in r²SCAN on this structure."]}, "run_times": {"this_property": ["HSE06 single point with band energies (10 atoms, 5×5×5 k-mesh, bands at 3 k-points): 11 s on 16 vCPUs (AMD EPYC).", "r²SCAN single point, 2 runs (10 atoms): 5 s (5×5×5 k-mesh) and 7 s (7×7×7 k-mesh) on 4 vCPUs (AMD EPYC).", "r²SCAN single point with band energies, 2 runs (10 atoms, 5×5×5 k-mesh): 8 s (bands at 33 k-points) and 8 s (bands at 6 k-points) on 4 vCPUs (AMD EPYC).", "r²SCAN+SOC single point with band energies (10 atoms, 5×5×5 k-mesh, with a search for the band edges over many further k-points): 8 s on 16 vCPUs (AMD EPYC).", "Together these used 6.9 vCPU-minutes.", "Of these, the runs added for a hybrid functional (methods run: HSE06) used 2.9 vCPU-minutes.", "Of these, the runs added for a study of the band edges with spin–orbit coupling (methods run: r²SCAN, r²SCAN+SOC) used 4.0 vCPU-minutes.", "A calculation may also rest on runs that weren't added for it."]}}